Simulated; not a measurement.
{"material": "amorphous Ga₃₁In₂₉Sn₂₁Zn₁₉ oxide", "family": "amorphous oxide semiconductors", "design": {"base": "In", "second": "Ga", "second_percent": 31, "third": "Zn", "third_percent": 19, "fourth": "Sn", "fourth_percent": 21}, "nominal_atomic_percent": {"Ga": 12.35, "In": 11.55, "O": 60.16, "Sn": 8.37, "Zn": 7.57}, "method": "The learned potential PET-MAD-S 1.6 cooled 6 melts of about 100 atoms (starting temperature 3400 to 4200 K) at 75 to 92 K/ps, with its pressure corrected to DFT's, to 45% of their starting temperature, and then to 300 K in a few ps. r²SCAN+rVV10 then relaxed each glass's atoms and volume at 0 K. Springs kept the hot anions from pairing. So fast a quench leaves more disorder than a real glass has, and the composition may really crystallise or unmix. VASP then calculated the cells in r²SCAN+rVV10 at one k-point, without spin. A cell counts as relaxed if no force is over 0.15 eV/Å. A learned potential proposes how the ions follow a strain or a field, and directions in which it slides are pinned. That can leave one cell's modulus a fifth too high. The moduli are Voigt's averages, an upper bound. Neighbours are counted within 1.32 times the cation's usual distance to its three nearest anions, and their means are over the cations. The mean bond length averages each kind of bond's median. The formation energy is from the elements' crystals and molecules, whose runs had their own cutoff and k-meshes, with no correction. The electrons' responses are plain r²SCAN's. ε∞ is from our DFT code, by perturbation theory on a 3×3×3 mesh, with the cells as VASP had relaxed them. The ions' part of κ is VASP's, with Born charges from a finite field at one k-point. The spectrum is VASP's, of independent electrons on a 3×3×3 mesh, with the empty bands raised by HSE06's shift. Tauc's line is fitted where α is 30,000 to 200,000 per cm, and no gap is given where it ends well below the cells' lowest transitions. The index is at 633 nm, from our DFT code's ε∞, with that spectrum's dispersion.", "check_against_measurements": {"summary": "Against measurements on dense films and bulk glasses of oxides and oxynitrides, this method's mean error, and its root-mean-square error in a change, were: density 1% low and 5% (45 cases); Young's modulus 18% low and 21% (29 cases); index 1% high and 3% (34 cases); dielectric constant κ 3% low and 37% (76 cases); Tauc gap 13% low and 23% (31 cases, and 1 with no value). Over amorphous materials of all sorts, they were 1% high and 2% for 50 bond lengths, and 1% high and 13% for 53 coordination numbers. No formation energy or thermal conductivity was compared. Those cases had ε∞ from VASP's finite field at one k-point, so the index and κ with our DFT code's ε∞ haven't been compared with measurements.", "properties": {"density": {"bar": "met", "least_change_taken_as_resolved": "12%"}, "Young's modulus": {"bar": "missed, with an error in a change of 21% (23% among films), against a bar of 11% and 64% for predicting no change", "least_change_taken_as_resolved": "26%"}, "refractive index": {"bar": "missed, with an error in a change of 4.1% among films, against a bar of 3.5% and 19% for predicting no change", "least_change_taken_as_resolved": "7%"}, "dielectric constant κ": {"bar": "missed, with an error in a change of 37% (45% among films), against a bar of 15% and 90% for predicting no change", "least_change_taken_as_resolved": "57%"}, "mean bond length": {"bar": "missed, with an error in a change of 2.7% among films, against a bar of 2% and 22% for predicting no change", "least_change_taken_as_resolved": "4%"}, "mean coordination number": {"bar": "missed, with an error in a change of 13% (15% among films), against a bar of 10% and 69% for predicting no change", "least_change_taken_as_resolved": "17%"}}}, "density_g_per_cm3": {"mean": 6.165, "standard_error": 0.062, "cells": 6}, "youngs_modulus_gpa": {"mean": 108.478, "standard_error": 3.632, "cells": 6}, "refractive_index": {"mean": 2.083, "standard_error": 0.016, "cells": 4}, "static_dielectric_constant": {"mean": 13.78, "standard_error": 0.388, "cells": 4}, "mean_coordination": {"mean": 5.15, "standard_error": 0.06, "cells": 6}, "mean_bond_length_angstrom": {"mean": 2.039, "standard_error": 0.005, "cells": 6}, "formation_energy_ev_per_atom": {"mean": -1.815, "standard_error": 0.005, "cells": 6}, "reuss_lower_bound_on_youngs_modulus_gpa": 99.555, "neighbours": {"Ga": {"O": {"number": 4.676, "median_distance_angstrom": 1.899}}, "In": {"O": {"number": 5.643, "median_distance_angstrom": 2.155}}, "O": {"Ga": {"number": 0.956, "median_distance_angstrom": 1.899}, "In": {"number": 1.091, "median_distance_angstrom": 2.155}, "Sn": {"number": 0.809, "median_distance_angstrom": 2.064}, "Zn": {"number": 0.558, "median_distance_angstrom": 2.016}}, "Sn": {"O": {"number": 5.86, "median_distance_angstrom": 2.064}}, "Zn": {"O": {"number": 4.391, "median_distance_angstrom": 2.016}}}, "notes_on_the_results": {"remarks": ["HSE06's highest filled and lowest empty levels at Γ, which may be a defect's, lie 2.67, 2.39, 2.32, 2.42 eV apart in the cells. It puts the six levels on each side of the gap 1.17 eV further apart, on average, than r²SCAN does.", "No Tauc gap is given, since the fitted line ends below the cells' lowest transitions.", "The cells' own indices are 2.052, 2.103, 2.119, 2.059, and those cells' mean density is 6.150 g/cm³."]}, "run_times": ["r²SCAN response to a field in our DFT code, 4 runs (100 to 101 atoms): 27 to 30 s each on one H100."]}